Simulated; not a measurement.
{"formula": "HgSe", "space_group": "F-43m", "property": "surface energy and work function", "of": {"face": "(1 1 1)", "terminations": ["Se, with Hg at 0.89 Å beneath it as cut", "Hg, with Se at 0.89 Å beneath it as cut"]}, "method": {"name": "r²SCAN+rVV10 on a slab", "program": "dft", "known_error": "In our r²SCAN tests, work functions were 0.2 eV too low on average and up to 0.7 (37 faces of 16 crystals), and five elements' mean surface energies within 21% of measurement; compounds' are untested."}, "notes": ["The surface stress is rough: in our test on one face of a metal, it went from 0.8 to 1.9 N/m with the mesh and the thickness.", "The cut breaks 6.1 Hg–Se (2.66 Å) bonds per nm², for the two new faces together.", "The slab's two sides differ, so its energy and stress are their means, and any pair of numbers is in the order of the terminations.", "The slab is bare and stoichiometric. A learned potential (PET-OMat) chose its cut and starting positions, from which r²SCAN+rVV10 relaxed it, with its middle held. A reconstruction may have been missed, and no other thickness was tried.", "The values leave out spin–orbit coupling.", "The remaining notes are on the crystal's structure and ground state.", "A real form can lie above another if it is made at high pressure or temperature. DFT can also misrank two forms, as r²SCAN puts rutile above anatase, and hcp Co above bcc."], "caution": "The crystal's structure or ground state is in some doubt; see the notes after the results.", "structure": {"cell": {"a": 6.144}, "sites": [["Hg", "4a", 0, 0, 0], ["Se", "4c", 0.25, 0.25, 0.25]], "relaxed_in": "r²SCAN+rVV10", "starting_structure": "a measured one from the Crystallography Open Database", "slab": {"atoms": 8, "thickness_A": 14.2, "surface_cell": {"a": 4.34, "b": 4.34, "gamma": 120.0}}}, "values": {"mean_surface_energy_J_per_m2": 0.68, "work_function_eV": [6.44, 3.29], "mean_tensile_surface_stress_averaged_over_directions_N_per_m": -0.7, "outer_atoms_move_out_from_slab_middle_A": [{"Se": 0.01}, {"Hg": -0.42}]}, "ground_state": {"method": "r²SCAN+rVV10", "program": "dft", "energy_above_hull_meV_per_atom": 24, "magnetic_order": "none"}, "notes_on_the_results": {"notes": ["The remaining notes are on the crystal's structure and ground state.", "The crystal lies 24 meV per atom above another structure of this formula, one from the Materials Project in space group P3_221.", "The ground state's bands, in r²SCAN+rVV10, touch or overlap only slightly, and that functional can close a real gap."]}, "run_times": {"this_property": ["The learned potential PET-OMat, screening and relaxations of candidate slabs, 3 runs (at most 112 atoms): from 20 s (1 face) to 58 s (7 faces) on 16 vCPUs (Intel Xeon), summing to 1.8 min.", "r²SCAN+rVV10 relaxation in a fixed cell, 3 runs (cell with vacuum): from 22 s (8 atoms, 81 k-points, 3 steps) to 4.1 min (20 atoms, 36 k-points, 7 steps) on 16 vCPUs (AMD EPYC), summing to 6.5 min.", "r²SCAN+rVV10 single point, 2 runs (cell with vacuum): 40 s (14 atoms, 117 k-points) and 61 s (20 atoms, 81 k-points) on 16 vCPUs (AMD EPYC).", "r²SCAN+rVV10 single point, 4 runs: from 43 s (2 atoms, 3,211 k-points) to 71 s (2 atoms, 3,510 k-points) on 4 vCPUs (AMD EPYC), summing to 4.0 min.", "r²SCAN+rVV10 single point with band energies, 2 runs (cell with vacuum): 58 s (14 atoms, 117 k-points, bands at 26 k-points) and 3.6 min (20 atoms, 81 k-points, bands at 16 k-points) on 16 vCPUs.", "Together these used 4.1 vCPU-hours.", "These runs were for 3 cuts of its faces together."]}}